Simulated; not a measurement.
{"formula": "Ge3N4", "space_group": "Fd-3m", "property": "the elastic constants, and the bulk, shear and Young's moduli", "method": {"name": "small strains, starting from the crystal as relaxed in revPBE", "program": "our DFT code", "run_in": "revPBE", "as_run": ["Our DFT code strained the relaxed crystal, in revPBE."], "in_general": "The cell is strained slightly along each independent direction, its atoms are relaxed, and the elastic constants are read from the stresses, in the ground state's own method and magnetic order. The moduli are Hill's means for a dense polycrystal at 0 K. They say how a perfect crystal gives at first, and nothing of when it yields or breaks. Our DFT code, VASP or ABINIT gives the forces and stresses, and our own scripts fit the constants to them. Outside our DFT code they also relax the atoms, and they correct VASP's stress for its cutoff."}, "notes": ["Our DFT code strained the relaxed crystal, in revPBE."], "values": {"bulk_modulus_in_GPa": 203, "shear_modulus_in_GPa": 153, "Young's_modulus_in_GPa": 367}, "structure": {"origin_choice": 2, "cell": {"a": 8.352}, "sites": [["Ge", "8a", 0.125, 0.125, 0.125], ["Ge", "16d", 0.5, 0.5, 0.5], ["N", "32e", 0.2583, 0.2583, 0.2583]], "relaxed_in": "revPBE", "starting_structure": "a calculated one from the Materials Project"}, "notes_on_the_results": {"notes": ["Elastic constants in GPa (atoms relaxed under strains of about 1%): C₁₁ = 333, C₁₂ = 138, C₄₄ = 207.", "A polycrystal, by Hill's mean: bulk modulus 203 GPa, shear modulus 153 GPa, Young's modulus 367 GPa, Poisson's ratio 0.20."]}, "run_times": {"this_calculation": ["Our DFT code, revPBE relaxation in a fixed cell for the elastic constants, 2 runs (14 atoms, 5×5×5 k-mesh, 4 steps): 16 to 17 s each on 4 vCPUs (AMD EPYC)."]}}